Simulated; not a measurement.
{"series": "Zn0.67Mg0.33O with n uncompensated anion vacancies, in a cell of 48 formula units, stress-free", "what_changes": "the number n", "about": "These values are gathered from the members' own records, and the series may have further members that aren't given here. A pair of members is compared in the methods that have both. The methods disagree on it if two put it in opposite orders, each by more than any stated margin, and it's otherwise too close to tell if one is within that margin. Signs are counted likewise. A percentage is null where the mean size is within the margin. Agreement between methods doesn't show that they're right.", "quantities": [{"quantity": "the rock salt phase's energy over the wurtzite phase's, in meV per formula unit", "methods_and_checks": ["DFT, from structures that the learned potential PET-MAD proposed. Each semilocal functional has its own relaxations, and any other method is a single point on those of r²SCAN+rVV10. Rock salt's cations are always quasi-random. The nearest checks against measurements follow, for r²SCAN+rVV10. The dopant's share past which rock salt is lower than wurtzite, against where it first appears in films: 33% off on 4 values (mark 25%). This missed our marks. It's 49% against 35 to 40% in AlScN, 37% against 58% in ZnMgO, and 19% against 30% in AlCrN."], "members": [{"member": "n = 1 (Zn32Mg16O47)", "r²SCAN+rVV10": 30.1, "r²SCAN": 77.5, "PBEsol": 81.4, "LDA": 61.9, "HSE06": 125.5}, {"member": "n = 2 (Zn32Mg16O46)", "r²SCAN+rVV10": 45.8, "r²SCAN": 90.8, "PBEsol": 92.2, "LDA": 74.7, "HSE06": 133.7}, {"member": "n = 3 (Zn32Mg16O45)", "r²SCAN+rVV10": 53.2, "r²SCAN": 96.0, "PBEsol": 95.4, "LDA": 79.7, "HSE06": 134.5}], "agreement": {"margin": 2.0, "all methods": {"on_each_member's_sign": {"agree": 3, "disagree": 0}, "on_each_pair's_order": {"agree": 2, "disagree": 0, "too_close_to_tell": 1}}, "r²SCAN against r²SCAN+rVV10": {"on_each_member's_sign": {"agree": 3, "disagree": 0}, "on_each_pair's_order": {"agree": 3, "disagree": 0}, "mean_difference": 45.1, "mean_absolute_difference_as_percent_of_the_mean_size": 104.7, "mean_absolute_difference_in_changes_between_members_as_percent_of_their_mean_size": 19.9}, "PBEsol against r²SCAN+rVV10": {"on_each_member's_sign": {"agree": 3, "disagree": 0}, "on_each_pair's_order": {"agree": 3, "disagree": 0}, "mean_difference": 46.6, "mean_absolute_difference_as_percent_of_the_mean_size": 108.4, "mean_absolute_difference_in_changes_between_members_as_percent_of_their_mean_size": 39.4}, "LDA against r²SCAN+rVV10": {"on_each_member's_sign": {"agree": 3, "disagree": 0}, "on_each_pair's_order": {"agree": 3, "disagree": 0}, "mean_difference": 29.1, "mean_absolute_difference_as_percent_of_the_mean_size": 67.5, "mean_absolute_difference_in_changes_between_members_as_percent_of_their_mean_size": 22.9}, "HSE06 against r²SCAN+rVV10": {"on_each_member's_sign": {"agree": 3, "disagree": 0}, "on_each_pair's_order": {"agree": 2, "disagree": 0, "too_close_to_tell": 1}, "mean_difference": 88.2, "mean_absolute_difference_as_percent_of_the_mean_size": 205.0, "mean_absolute_difference_in_changes_between_members_as_percent_of_their_mean_size": 61.0}}}, {"quantity": "the wurtzite phase's gap, in eV", "methods_and_checks": ["DFT, from structures that the learned potential PET-MAD proposed. Each semilocal functional has its own relaxations, and any other method is a single point on those of r²SCAN+rVV10. The gap counts a defect's level. The nearest checks against measurements follow. The HSE06 gap, against AlScN, AlBN, AlYN and ZnMgO films: 12% off on 13 values (mark 10%); the changes are 39% off; 7 of 8 go the right way. This missed our marks."], "members": [{"member": "n = 1 (Zn32Mg16O47)", "r²SCAN+rVV10": 2.09, "r²SCAN": 2.09, "PBEsol": 1.64, "LDA": 1.78, "HSE06": 2.93}, {"member": "n = 2 (Zn32Mg16O46)", "r²SCAN+rVV10": 2.42, "r²SCAN": 2.4, "PBEsol": 1.96, "LDA": 2.12, "HSE06": 3.21}, {"member": "n = 3 (Zn32Mg16O45)", "r²SCAN+rVV10": 2.72, "r²SCAN": 2.71, "PBEsol": 2.25, "LDA": 2.4, "HSE06": 3.54}], "agreement": {"margin": 0.03, "all methods": {"on_each_member's_sign": {"agree": 3, "disagree": 0}, "on_each_pair's_order": {"agree": 3, "disagree": 0}}, "r²SCAN against r²SCAN+rVV10": {"on_each_member's_sign": {"agree": 3, "disagree": 0}, "on_each_pair's_order": {"agree": 3, "disagree": 0}, "mean_difference": -0.01, "mean_absolute_difference_as_percent_of_the_mean_size": 0.4, "mean_absolute_difference_in_changes_between_members_as_percent_of_their_mean_size": 3.2}, "PBEsol against r²SCAN+rVV10": {"on_each_member's_sign": {"agree": 3, "disagree": 0}, "on_each_pair's_order": {"agree": 3, "disagree": 0}, "mean_difference": -0.46, "mean_absolute_difference_as_percent_of_the_mean_size": 19.1, "mean_absolute_difference_in_changes_between_members_as_percent_of_their_mean_size": 3.2}, "LDA against r²SCAN+rVV10": {"on_each_member's_sign": {"agree": 3, "disagree": 0}, "on_each_pair's_order": {"agree": 3, "disagree": 0}, "mean_difference": -0.31, "mean_absolute_difference_as_percent_of_the_mean_size": 12.9, "mean_absolute_difference_in_changes_between_members_as_percent_of_their_mean_size": 3.2}, "HSE06 against r²SCAN+rVV10": {"on_each_member's_sign": {"agree": 3, "disagree": 0}, "on_each_pair's_order": {"agree": 3, "disagree": 0}, "mean_difference": 0.817, "mean_absolute_difference_as_percent_of_the_mean_size": 33.9, "mean_absolute_difference_in_changes_between_members_as_percent_of_their_mean_size": 7.9}}}, {"quantity": "the barrier to uniform reversal by the layered hexagonal structure, in meV per formula unit", "methods_and_checks": ["DFT, from structures that the learned potential PET-MAD proposed. Each semilocal functional has its own relaxations, and any other method is a single point on those of r²SCAN+rVV10. A barrier is its top over the starting state, so it leaves out the larger climb from any lower structure on the way. Barriers have no measured values. The nearest checks against measurements follow, for r²SCAN+rVV10. The steepest slope of a uniform reversal's energy against its polarisation, in stress-free cells, against alloy films' coercive fields: 4.0 times as large on 9 values (mark 50%). This missed our marks. In clamped AlScN it's 6 times. Films switch by nuclei and moving walls. That slope's relative changes, against those of coercive fields: the changes are 39% off; 12 of 14 go the right way. This met our marks."], "members": [{"member": "n = 1 (Zn32Mg16O47)", "r²SCAN+rVV10": 53.2, "r²SCAN": 61.7, "PBEsol": 60.3, "LDA": 58.0, "HSE06": 71.1}, {"member": "n = 2 (Zn32Mg16O46)", "r²SCAN+rVV10": 55.5, "r²SCAN": 65.1, "PBEsol": 64.7, "LDA": 61.5, "HSE06": 75.3}, {"member": "n = 3 (Zn32Mg16O45)", "r²SCAN+rVV10": 61.5, "r²SCAN": 70.1, "PBEsol": 68.9, "LDA": 66.9, "HSE06": 78.5}], "agreement": {"margin": 2.0, "all methods": {"on_each_member's_sign": {"agree": 3, "disagree": 0}, "on_each_pair's_order": {"agree": 3, "disagree": 0}}, "r²SCAN against r²SCAN+rVV10": {"on_each_member's_sign": {"agree": 3, "disagree": 0}, "on_each_pair's_order": {"agree": 3, "disagree": 0}, "mean_difference": 8.9, "mean_absolute_difference_as_percent_of_the_mean_size": 15.7, "mean_absolute_difference_in_changes_between_members_as_percent_of_their_mean_size": 13.3}, "PBEsol against r²SCAN+rVV10": {"on_each_member's_sign": {"agree": 3, "disagree": 0}, "on_each_pair's_order": {"agree": 3, "disagree": 0}, "mean_difference": 7.9, "mean_absolute_difference_as_percent_of_the_mean_size": 13.9, "mean_absolute_difference_in_changes_between_members_as_percent_of_their_mean_size": 25.3}, "LDA against r²SCAN+rVV10": {"on_each_member's_sign": {"agree": 3, "disagree": 0}, "on_each_pair's_order": {"agree": 3, "disagree": 0}, "mean_difference": 5.4, "mean_absolute_difference_as_percent_of_the_mean_size": 9.5, "mean_absolute_difference_in_changes_between_members_as_percent_of_their_mean_size": 14.5}, "HSE06 against r²SCAN+rVV10": {"on_each_member's_sign": {"agree": 3, "disagree": 0}, "on_each_pair's_order": {"agree": 3, "disagree": 0}, "mean_difference": 18.2, "mean_absolute_difference_as_percent_of_the_mean_size": 32.1, "mean_absolute_difference_in_changes_between_members_as_percent_of_their_mean_size": 33.7}}}, {"quantity": "the barrier on the lowest free path found, in meV per formula unit", "methods_and_checks": ["DFT, from structures that the learned potential PET-MAD proposed. Each semilocal functional has its own relaxations, and any other method is a single point on those of r²SCAN+rVV10. A barrier is its top over the starting state, so it leaves out the larger climb from any lower structure on the way. On a free path the rows of atoms needn't reverse in step, so its barrier depends on the cell's size. The main method is r²SCAN+rVV10. The other methods have only the saddle that is highest in the main one. Barriers have no measured values. The nearest checks against measurements follow, for r²SCAN+rVV10. The steepest slope of a uniform reversal's energy against its polarisation, in stress-free cells, against alloy films' coercive fields: 4.0 times as large on 9 values (mark 50%). This missed our marks. In clamped AlScN it's 6 times. Films switch by nuclei and moving walls. That slope's relative changes, against those of coercive fields: the changes are 39% off; 12 of 14 go the right way. This met our marks."], "members": [{"member": "n = 1 (Zn32Mg16O47)", "note": "Its rows are in step at its top.", "r²SCAN+rVV10": 51.9, "r²SCAN": 60.3, "PBEsol": 58.8, "LDA": 56.0, "HSE06": 70.3}, {"member": "n = 2 (Zn32Mg16O46)", "note": "Its own record lists a doubt. r²SCAN+rVV10 found no saddle near the free path's top, which was only relaxed across PET-MAD's path, and wasn't relaxed in other functionals.", "r²SCAN+rVV10": 55.2, "HSE06": 75.5}, {"member": "n = 3 (Zn32Mg16O45)", "r²SCAN+rVV10": 58.3, "r²SCAN": 54.4, "PBEsol": 52.2, "LDA": 57.8, "HSE06": 49.7}], "agreement": {"margin": 2.0, "all methods": {"on_each_member's_sign": {"agree": 3, "disagree": 0}, "on_each_pair's_order": {"agree": 1, "disagree": 2}}, "HSE06 against r²SCAN+rVV10": {"on_each_member's_sign": {"agree": 3, "disagree": 0}, "on_each_pair's_order": {"agree": 1, "disagree": 2}, "mean_difference": 10.0, "mean_absolute_difference_as_percent_of_the_mean_size": 28.6, "mean_absolute_difference_in_changes_between_members_as_percent_of_their_mean_size": 451.6}, "r²SCAN against r²SCAN+rVV10": {"on_each_member's_sign": {"agree": 2, "disagree": 0}, "on_each_pair's_order": {"agree": 0, "disagree": 1}, "mean_difference": 2.25, "mean_absolute_difference_as_percent_of_the_mean_size": 11.2, "mean_absolute_difference_in_changes_between_members_as_percent_of_their_mean_size": 192.2}, "PBEsol against r²SCAN+rVV10": {"on_each_member's_sign": {"agree": 2, "disagree": 0}, "on_each_pair's_order": {"agree": 0, "disagree": 1}, "mean_difference": 0.4, "mean_absolute_difference_as_percent_of_the_mean_size": 11.8, "mean_absolute_difference_in_changes_between_members_as_percent_of_their_mean_size": 203.1}, "LDA against r²SCAN+rVV10": {"on_each_member's_sign": {"agree": 2, "disagree": 0}, "on_each_pair's_order": {"agree": 0, "disagree": 0, "too_close_to_tell": 1}, "mean_difference": 1.8, "mean_absolute_difference_as_percent_of_the_mean_size": 4.2, "mean_absolute_difference_in_changes_between_members_as_percent_of_their_mean_size": 71.9}}}, {"quantity": "the polarisation that reverses by the layered hexagonal structure, in μC/cm²", "methods_and_checks": ["DFT, from structures that the learned potential PET-MAD proposed. Each semilocal functional has its own relaxations, and any other method is a single point on those of r²SCAN+rVV10. The nearest checks against measurements follow, for r²SCAN+rVV10. The polarisation, against the remanent one of AlScN, AlBN, AlYN, AlGdN, GaScN and ZnMgO films: 7% off on 15 values (mark 10%); the changes are 37% off; 6 of 6 go the right way. This met our marks."], "members": [{"member": "n = 1 (Zn32Mg16O47)", "r²SCAN+rVV10": 83.1, "r²SCAN": 82.8, "PBEsol": 83.1, "LDA": 85.4}, {"member": "n = 2 (Zn32Mg16O46)", "r²SCAN+rVV10": 82.9, "r²SCAN": 82.8, "PBEsol": 83.0, "LDA": 85.2}, {"member": "n = 3 (Zn32Mg16O45)", "r²SCAN+rVV10": 83.8, "r²SCAN": 83.5, "PBEsol": 83.7, "LDA": 86.0}], "agreement": {"margin": 0.3, "all methods": {"on_each_member's_sign": {"agree": 3, "disagree": 0}, "on_each_pair's_order": {"agree": 2, "disagree": 0, "too_close_to_tell": 1}}, "r²SCAN against r²SCAN+rVV10": {"on_each_member's_sign": {"agree": 3, "disagree": 0}, "on_each_pair's_order": {"agree": 2, "disagree": 0, "too_close_to_tell": 1}, "mean_difference": -0.233, "mean_absolute_difference_as_percent_of_the_mean_size": 0.3, "mean_absolute_difference_in_changes_between_members_as_percent_of_their_mean_size": 22.2}, "PBEsol against r²SCAN+rVV10": {"on_each_member's_sign": {"agree": 3, "disagree": 0}, "on_each_pair's_order": {"agree": 2, "disagree": 0, "too_close_to_tell": 1}, "mean_difference": 0.0, "mean_absolute_difference_as_percent_of_the_mean_size": 0.1, "mean_absolute_difference_in_changes_between_members_as_percent_of_their_mean_size": 22.2}, "LDA against r²SCAN+rVV10": {"on_each_member's_sign": {"agree": 3, "disagree": 0}, "on_each_pair's_order": {"agree": 2, "disagree": 0, "too_close_to_tell": 1}, "mean_difference": 2.27, "mean_absolute_difference_as_percent_of_the_mean_size": 2.7, "mean_absolute_difference_in_changes_between_members_as_percent_of_their_mean_size": 11.1}}}]}